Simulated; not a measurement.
{"property": "capture of carriers at a defect's level", "host": "α-quartz SiO₂", "formula": "SiO2", "space_group": "P3_221", "defect": "C on a site of Si next to Ga on a site of Si", "symbol": "C_Si–Ga_Si", "level": "(0/-1)", "method": "Every value is calculated by DFT, and not measured, in our plane-wave PAW DFT code. Each is under its method's name: the screened hybrid HSE06; DD-r²SCAN, which is r²SCAN with a share of 1/ε∞ = 0.417 of unscreened exact exchange; the middle-range hybrid HISS; or plain r²SCAN, whose gap is too narrow. The cell has 144 sites, on r²SCAN's lattice, with one mean-value k-point and smooth cutoffs centred on 510 eV (HSE06 and HISS) and 540 eV (DD-r²SCAN and r²SCAN). Each charge's start came from a search of many sites, shapes and spins in r²SCAN and HSE06, on an earlier build. HSE06 relaxed those starts. To find two states that a downhill path joins, one charge's structure is then given the other charge and relaxed. Each method relaxed both states at those spins, and followed each along the line through the minima, with closed shells kept unpolarised. Lower electronic states were searched for at both minima's structures, and not at the other points. The points take a looser SCF tolerance than the default, which moved a test's energy by under 0.2 meV. Where the carrier leaves its orbital on the defect, the difference of the two curves is extended as a straight line. Levels have Kumagai and Oba's correction (Phys. Rev. B 89, 195205), and count from that method's own band edges. The ions beyond the cell are added, as a second vibration that a point charge displaces, to the relaxation energies, Huang–Rhys factors, light, barriers and cross-sections. Cross-sections follow Alkauskas, Yan and Van de Walle (Phys. Rev. B 90, 075202), on each method's anharmonic curves. All take HSE06's electron–phonon coupling with the bands within 26 meV of the edge, uncorrected for the cell's charge, and a point charge's Sommerfeld factor at HSE06's harmonic mean mass. That analysis is by our own code. There is no spin–orbit coupling, dispersion term, vibrational entropy or narrowing of the gap by vibrations.", "lab_check": {"result": "This kind missed most of the marks that were set before it was compared with measurements. Only its levels passed. The figures are HSE06's, mostly for Si, Ge and GaN, and no gate oxide or silicon nitride was checked.", "levels": "Passed in HSE06 and DD-r²SCAN, and missed in the other two. 55 of 57 were found, and missed by 0.13 eV on average (10% of the gap), and by up to 0.67. DD-r²SCAN's missed by 0.13, HISS's by 0.18 and r²SCAN's by 0.28. Differences within a host missed by 0.14 eV, which is 90% of their mean size, though those over 0.2 eV had the right sign in 93% of pairs. The only three in oxides (Ga₂O₃ and ZnO) were all about 0.4 eV too shallow (34 to 71% of their depth). HSE06's gaps of GaN and AlN are 8% too narrow, and the other hybrids' 5 to 16% too wide. Oxides' gaps may be further off.", "relaxation_energies": "Missed. 20 were too large by 0.17 eV on average (53% of the measured mean), as an offset and not a factor, and the other hybrids' were larger still. In GaN about 0.07 eV of that comes from how the measured ones are defined. Changes within a host were good to 28%, and those over 0.1 eV had the right sign in 96% of pairs. Ten phonon energies were 37% too low, largely as they leave out the ions beyond the cell.", "light": "Missed. All 16 energies were too low, by 0.45 eV on average (17%; DD-r²SCAN's missed by 12% and HISS's by 11%) and by up to 1.3 in ZnO, though changes over 0.2 eV within a host all had the right sign. Ten widths in GaN were within 11% on average, but their order was unreliable.", "cross_sections": "Missed badly. 30 of 44 got a value. The 16 that release under three times their relaxation energy were off by a median factor of 10, and by up to 10⁵. The other 14 were off by a median factor of about 6,000, and by up to 10¹⁰ or more, nearly all too low, as were all 7 at attractive centres.", "barriers": "Missed. The cross-sections' own had a value for only 11, which missed by 0.02 eV on average, or as much as their size. Of the 16 classical barriers on the curves, 8 were under 0.1 eV, and the rest were 0.12 to 2.3 eV. So a high barrier or a small cross-section here doesn't show that the real capture is slow."}, "known_error": "A random sample, of 69 levels of 25 defects, was repeated in HSE06 in a cell about twice as large, at one k-point. In gaps over 2 eV the levels moved by 0.3% of the gap on average, the relaxation energies by 1.5% of their mean and the barriers by 5% of theirs. In narrower gaps those were 1.3%, 7% and 27%, the last mostly in a few cases. Cross-sections typically moved under twofold, but at worst by over 10⁵ (in Ge). By the later, fuller set of those repeats, about one in nine distances between the minima, and one in seven Huang–Rhys factors, moved by 10% or more. Searching 26 crossings in all coordinates changed their barriers by about 20% of their mean, and lowered 5 by over 0.1 eV. In a small cell, VASP's HSE06 repeated 172 sums of the two relaxation energies to 0.3% of their mean in the wider gaps, and to 0.5% in the narrower. In one more it ended in another electronic state, and was 55% higher. A barrier that rests on an extended curve is rough. Searching 61 defects again, with three times the random moves, found a lower state at 7 of their 183 stable charges (4%).", "definitions": "Q is the mass-weighted distance along the straight line from the higher charge's minimum (x = 0) to the lower's (x = 1). A charge's relaxation energy is its energy at the other's structure above its own minimum. Its phonon energy is from the cell's curvature along Q about that minimum, and its Huang–Rhys factor counts the phonons in its relaxation. A barrier on the curves is the least classical energy at which the two states meet, with the carrier at its band's edge. Tunnelling or a crossing off the line can make a real activation energy far lower, and a repulsive centre's field adds to it. Marcus's is (released − λ)²/4λ, for the mean relaxation energy λ, where the two are within twofold. A capture is inverted if it releases more than the final charge's relaxation energy. Light's energies are vertical ones, between the level and that band's edge. They're given where they lie in the gap and both charges keep the carrier on the defect, and don't show that it glows. A width is at half height, for a Gaussian. It takes one vibration along the line for all those in the cell, and so is narrower than they would give wherever soft and stiff ones both take part. A cross-section is for direct capture by many phonons alone, into one final structure, and is the coefficient over √(3kT/m), with the density-of-states mass. It leaves out capture through excited or hydrogen-like states, other vibrations, Auger capture and light, so a real one can be far larger. The carrier is taken to be in its band, though many oxides trap holes by themselves. A host's atom between the sites, with an empty site beside it, has sometimes just swung aside by about 1 Å, with its bonds whole. A small v is a vacancy.", "notes_with_values_in_HSE06_unless_they_name_another_method": ["Some of these results are doubtful; see the notes after them."], "band_gap_eV": {"HSE06": 7.82, "DD-r²SCAN": 10.58, "HISS": 8.97, "r²SCAN": 6.61}, "level_above_valence_band_eV": {"HSE06": 1.69, "DD-r²SCAN": 3.44, "HISS": 2.29, "r²SCAN": 0.95}, "distance_between_the_minima_u½Å": {"HSE06": 2.54, "DD-r²SCAN": 2.82, "HISS": 2.81, "r²SCAN": 2.05}, "longest_move_of_an_atom_Å": {"HSE06": 0.24, "DD-r²SCAN": 0.28, "HISS": 0.28, "r²SCAN": 0.17}, "part_of_each_relaxation_energy_from_ions_beyond_the_cell_eV": 0.33, "states": [{"charge": 0, "net_spin_μB": 1, "structure_in_HSE06": "One C lies on a 4-fold site of Si, with 4 O at 1.35 to 1.42 Å. One Ga lies on a 4-fold site of Si, with 4 O at 1.76 to 2.08 Å. Those two atoms are 3.26 Å apart.", "relaxation_is_a_rough_one_from_an_extended_curve_in": "r²SCAN", "relaxation_energy_eV": {"HSE06": 1.1, "DD-r²SCAN": 1.63, "HISS": 1.51, "r²SCAN": 0.64}, "phonon_energy_meV": {"HSE06": 34, "DD-r²SCAN": 35, "HISS": 34, "r²SCAN": 30}, "Huang_Rhys_factor": {"HSE06": 25.0, "DD-r²SCAN": 40.0, "HISS": 37.0, "r²SCAN": 13.0}}, {"charge": -1, "net_spin_μB": 0, "structure_in_HSE06": "One C lies on a 4-fold site of Si, with 4 O at 1.32 to 1.41 Å. One Ga lies on a 4-fold site of Si, with 4 O at 1.80 to 1.84 Å. Those two atoms are 2.92 Å apart.", "relaxation_energy_eV": {"HSE06": 1.61, "DD-r²SCAN": 1.86, "HISS": 1.81, "r²SCAN": 1.22}, "phonon_energy_meV": {"HSE06": 44, "DD-r²SCAN": 45, "HISS": 44, "r²SCAN": 44}, "Huang_Rhys_factor": {"HSE06": 31.0, "DD-r²SCAN": 37.0, "HISS": 36.0, "r²SCAN": 23.0}}], "electron_capture": {"reaction": "C_Si–Ga_Si(0) + e⁻ → C_Si–Ga_Si(-1)", "centre": "neutral", "energy_released_eV": {"HSE06": 6.13, "DD-r²SCAN": 7.14, "HISS": 6.68, "r²SCAN": 5.66}, "barrier_on_the_curves_eV": {"HSE06": "over 2.5", "DD-r²SCAN": "over 2.5", "HISS": "over 2.5", "r²SCAN": "over 2.5"}, "Marcus's_barrier_eV": {"HSE06": "over 2.5", "DD-r²SCAN": "over 2.5", "HISS": "over 2.5", "r²SCAN": "over 2.5"}, "emitted_light_eV": {"HSE06": 4.52, "DD-r²SCAN": 5.28, "HISS": 4.88, "r²SCAN": 4.44}, "its_width_at_0_K_eV": {"HSE06": 0.72, "DD-r²SCAN": 0.74, "HISS": 0.73, "r²SCAN": 0.7}, "absorbed_light_that_frees_the_carrier_eV": {"HSE06": 7.23, "DD-r²SCAN": 8.77, "HISS": 8.2}, "doubts_on_the_cross_section": "In HSE06 the capture releases over three times its relaxation energy, where one vibration gives far too little, and other routes usually take over.", "direct_multiphonon_cross_section_at_300_K_cm²": {"HSE06": "under 1e-24", "DD-r²SCAN": "under 1e-24", "HISS": "under 1e-24", "r²SCAN": "under 1e-24"}, "in_HSE06": {"coupling_eV_per_u½Å": 0.0052, "coupling_taken_at": "C_Si–Ga_Si(0)", "Sommerfeld_factor_at_300_K": 1.0}}, "hole_capture": {"reaction": "C_Si–Ga_Si(-1) + h⁺ → C_Si–Ga_Si(0)", "centre": "attractive", "energy_released_eV": {"HSE06": 1.69, "DD-r²SCAN": 3.44, "HISS": 2.29, "r²SCAN": 0.95}, "barrier_rests_on_an_extended_curve_in": "HSE06, DD-r²SCAN, HISS and r²SCAN", "barrier_on_the_curves_eV": {"HSE06": "0.0 to 0.2, by where the extension begins", "r²SCAN": 0.04}, "Marcus's_barrier_eV": {"HSE06": 0.02, "DD-r²SCAN": 0.41, "HISS": 0.06, "r²SCAN": 0.0}, "emitted_light_eV": {"HSE06": 0.59, "DD-r²SCAN": 1.81, "HISS": 0.78}, "its_width_at_0_K_eV": {"DD-r²SCAN": 0.68}, "absorbed_light_that_frees_the_carrier_eV": {"HSE06": 3.3, "DD-r²SCAN": 5.3, "HISS": 4.1, "r²SCAN": 2.17}, "doubts_on_the_cross_section": "An attractive centre often captures much faster through its hydrogen-like states. A value over 1.0e-14 cm² passes what s-wave scattering allows at 300 K, so it only shows that the capture is very fast.", "direct_multiphonon_cross_section_at_300_K_cm²": {"DD-r²SCAN": 1.1e-17, "HISS": 7.2e-14, "r²SCAN": 4e-13}, "its_range_among_the_hybrids_in_decades": 3.8, "in_HSE06": {"coupling_eV_per_u½Å": 0.025, "coupling_taken_at": "C_Si–Ga_Si(0)", "Sommerfeld_factor_at_300_K": 63.0}}, "agreement_between_methods": {"the_level_lies": {"in the gap's lower half": "HSE06, DD-r²SCAN, HISS and r²SCAN"}, "the_lower_barrier_on_the_curves_is": {"the hole's": "DD-r²SCAN, HISS and r²SCAN"}, "the_electron's_capture_is": {"inverted": "HSE06, DD-r²SCAN, HISS and r²SCAN"}, "the_hole's_capture_is": {"inverted": "HSE06, DD-r²SCAN, HISS and r²SCAN"}, "range_of_λ_among_the_hybrids_as_percent_of_its_mean": 25}, "atoms_in_HSE06": {"orbital_that_takes_the_carrier": "By Löwdin's projections at x = 0.5 and one k-point, which can make like atoms differ, it has 66% on O4 (mostly p), 14% on O3 (mostly p) and 7% on O2 (mostly p), and 0% on the half of the atoms that is furthest from the defect.", "bonds_and_near_distances_that_change_most_Å_from_0_to_-1": ["O4–Ga1 2.076 → 1.841", "O4–C1 1.424 → 1.323", "O1–C1 1.348 → 1.402", "Si1–O3 1.668 → 1.619", "O2–C1 1.359 → 1.408", "O3–C1 1.370 → 1.413"], "columns": "atom | place at x = 0, in Å from the defect's middle | move to x = 1, in Å | moments at x = 0 and 1, in μB | Bader charges likewise", "nearest_atoms": ["C1 | -0.54 1.22 0.94 | -0.03 -0.08 -0.09 | 0.02 0.00 | 2.34 2.30", "Ga1 | 0.54 -1.22 -0.94 | -0.13 0.19 0.08 | 0.01 0.00 | 2.05 2.08", "O1 | 0.73 1.35 1.36 | 0.01 -0.03 -0.05 | 0.00 0.00 | -1.43 -1.43", "O2 | -0.96 2.39 0.39 | -0.08 0.03 0.08 | 0.05 0.00 | -1.39 -1.42", "O3 | -1.34 0.70 1.92 | 0.01 -0.01 0.03 | 0.11 0.00 | -1.35 -1.42", "O4 | -0.67 0.23 -0.08 | 0.01 0.07 -0.10 | 0.76 0.00 | -0.69 -1.29", "O5 | 1.46 -0.44 -2.23 | 0.01 -0.05 0.01 | 0.01 0.00 | -1.52 -1.54", "O6 | 1.49 -1.72 0.47 | -0.01 0.02 -0.03 | 0.00 0.00 | -1.51 -1.54", "O7 | -0.65 -2.35 -1.60 | 0.01 0.04 0.03 | 0.00 0.00 | -1.52 -1.54", "Si1 | -2.87 0.92 2.55 | 0.05 -0.01 0.00 | 0.01 0.00 | 3.35 3.34"]}, "curves_in_HSE06": {"columns": "x | Q in u½Å | the cell's energy in eV above its own minimum, of C_Si–Ga_Si(0) | of C_Si–Ga_Si(-1). Brackets mark a point that the curve leaves out, as one charge's electrons are changing their state there or before it, and a dash one that wasn't obtained.", "points": ["-1.78 | -4.52 | 2.589 | 7.690", "-1.28 | -3.26 | 1.388 | 5.519", "-0.82 | -2.09 | 0.589 | 3.749", "-0.39 | -1.00 | 0.136 | 2.325", "0.00 | 0.00 | 0.000 | 1.276", "0.25 | 0.64 | 0.057 | 0.748", "0.50 | 1.27 | 0.228 | 0.347", "0.75 | 1.91 | 0.492 | 0.090", "1.00 | 2.54 | (0.764) | 0.000", "1.31 | 3.34 | (1.093) | 0.158", "1.60 | 4.08 | – | 0.620", "1.89 | 4.80 | – | 1.422", "2.18 | 5.53 | – | 2.627"]}, "host_crystal": {"primitive_cell_Å": ["4.9192 0.0000 0.0000", "-2.4596 4.2602 0.0000", "0.0000 0.0000 5.4160"], "supercell_matrix": [[-2, 1, 0], [-2, -3, 0], [2, 1, 2]], "nearest_image_Å": 13, "means_over_directions_in_r²SCAN": {"optical_permittivity": 2.4, "static_permittivity": 4.5, "mean_longitudinal_optical_phonon_meV": 124}, "masses_of_one_band_and_valley_in_HSE06": {"electron": {"density_of_states": 0.49, "harmonic_mean": 0.49}, "hole": {"density_of_states": 4.2, "harmonic_mean": 3.0}}}, "notes_on_the_results": {"notes_with_values_in_HSE06_unless_they_name_another_method": ["This C_Si–Ga_Si(0) lies 0.43 eV above the lowest that was found at that charge, and so is metastable. The level between the two charges' lowest states is at 2.12 eV from the valence band's edge.", "In HSE06 the range of the hole's barrier includes an extension from a point at which two orbitals seem to mix, which tends to be too high.", "In HSE06 the carrier changes its orbital on the defect between the minima. The curves keep to one orbital, so barriers beyond that change are less sure.", "A level that involves a strongly relaxed state can depend on the cell. "]}, "run_times": ["HSE06 relaxation and search for lower electronic states in our DFT code, 4 runs (144 atoms): 21 to 50 s each on one H100.", "HSE06 in our DFT code: both charges' relaxations, the points of both curves, and the searches for lower electronic states (144 atoms): 174 s on one H100.", "HSE06 relaxation of the perfect supercell, and band edges in the primitive cell, in our DFT code (144 atoms): 15 s on one H200.", "HSE06 electron–phonon couplings with the band edges in our DFT code (144 atoms): 137 s on one H100.", "DD-r²SCAN in our DFT code: both charges' relaxations, the points of both curves, and the searches for lower electronic states (144 atoms): 279 s on one H100.", "DD-r²SCAN relaxation of the perfect supercell, and band edges in the primitive cell, in our DFT code (144 atoms): 14 s on one H200.", "HISS in our DFT code: both charges' relaxations, the points of both curves, and the searches for lower electronic states (144 atoms): 187 s on one H100.", "HISS relaxation of the perfect supercell, and band edges in the primitive cell, in our DFT code (144 atoms): 24 s on one H200.", "r²SCAN in our DFT code: both charges' relaxations, the points of both curves, and the searches for lower electronic states (144 atoms): 617 s on 32 vCPUs (AMD EPYC 9755).", "r²SCAN relaxation of the perfect supercell, and band edges in the primitive cell, in our DFT code (144 atoms): 10 s on 32 vCPUs (AMD EPYC)."]}